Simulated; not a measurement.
{"formula": "NdBi2O4Cl", "space_group": "P4/mmm", "property": "infrared spectrum", "method": {"name": "r²SCAN, from the harmonic vibrations at Γ and the Born charges", "program": "our DFT code", "known_error": "In our tests of r²SCAN on 200 measured infrared and Raman lines of 41 crystals, half of the frequencies were within 1.6% and nine in ten within 7%, soft ones worst, but no intensity was compared with a measurement; none of those tests used our PAW files with 4f in the core."}, "notes": ["By symmetry, the optical modes are 2A1g + B1g + 3Eg, seen in Raman spectra alone; 3A2u + 4Eu, seen in infrared spectra alone; and B2u, seen in neither.", "Only a few kinds of bond are examined in naming a mode's motion, so it may also stretch others.", "The lines are at their harmonic, transverse frequencies. Stability away from Γ wasn't calculated. Intensities are areas, averaged over directions and for a mole of the formula as it's written. A relative one has the largest as 100, and is null where symmetry forbids the line. Brackets give the direction of the field that is absorbed. Only the main shares of the kinetic energy are given.", "The values leave out spin–orbit coupling.", "The remaining notes are on the crystal's structure and ground state.", "Nd is calculated as trivalent, with its 4f electrons held in the core, so their moment and levels are left out. Its PAW file is pslibrary's, regenerated with an added f projector that was set by agreement with VASP.", "The gap in r²SCAN is typically 20 to 30% too narrow, by our tests.", "With spin–orbit coupling a gap in r²SCAN is usually too narrow, so it needn't be nearer the real one than the gap without.", "The ground state's values with spin–orbit coupling are our DFT code's without it, plus the changes that VASP finds in r²SCAN, since our DFT code can't add it with our PAW files that hold 4f electrons in the core."], "caution": "The crystal's structure or ground state is in some doubt; see the notes after the results.", "values": {"infrared_active_lines": 7, "strongest_line_cm-1": 271, "its_intensity_km_per_mol": 4635, "total_intensity_km_per_mol": 7139, "highest_polar_longitudinal_frequency_cm-1": 529, "lines": [{"frequency_cm-1": 55, "symmetry": "Eg", "relative_intensity": null, "raman_active": true, "kinetic_energy": "Bi 97%"}, {"frequency_cm-1": 78, "symmetry": "Eu (⊥ c)", "relative_intensity": 15, "raman_active": false, "kinetic_energy": "Cl 83%"}, {"frequency_cm-1": 107, "symmetry": "A2u (∥ c)", "relative_intensity": 6, "raman_active": false, "kinetic_energy": "Cl 88%"}, {"frequency_cm-1": 111, "symmetry": "Eu (⊥ c)", "relative_intensity": 0, "raman_active": false, "kinetic_energy": "Nd 67%, Bi 20%"}, {"frequency_cm-1": 120, "symmetry": "A1g", "relative_intensity": null, "raman_active": true, "kinetic_energy": "Bi 96%"}, {"frequency_cm-1": 204, "symmetry": "A2u (∥ c)", "relative_intensity": 0, "raman_active": false, "kinetic_energy": "Nd 64%, Bi 32%"}, {"frequency_cm-1": 271, "symmetry": "Eu (⊥ c)", "relative_intensity": 100, "raman_active": false, "kinetic_energy": "O 87%", "motion": "stretches Bi–O"}, {"frequency_cm-1": 275, "symmetry": "Eg", "relative_intensity": null, "raman_active": true, "kinetic_energy": "O 97%", "motion": "stretches Bi–O"}, {"frequency_cm-1": 314, "symmetry": "B2u", "relative_intensity": null, "raman_active": false, "kinetic_energy": "O 100%"}, {"frequency_cm-1": 410, "symmetry": "B1g", "relative_intensity": null, "raman_active": true, "kinetic_energy": "O 100%"}, {"frequency_cm-1": 425, "symmetry": "A2u (∥ c)", "relative_intensity": 26, "raman_active": false, "kinetic_energy": "O 89%"}, {"frequency_cm-1": 441, "symmetry": "Eu (⊥ c)", "relative_intensity": 8, "raman_active": false, "kinetic_energy": "O 99%", "motion": "stretches Bi–O"}, {"frequency_cm-1": 455, "symmetry": "Eg", "relative_intensity": null, "raman_active": true, "kinetic_energy": "O 100%", "motion": "stretches Bi–O"}, {"frequency_cm-1": 530, "symmetry": "A1g", "relative_intensity": null, "raman_active": true, "kinetic_energy": "O 96%"}]}, "structure": {"cell": {"a": 3.925, "c": 9.087}, "sites": [["Nd", "1a", 0, 0, 0], ["Bi", "2h", 0.5, 0.5, 0.281], ["O", "4i", 0, 0.5, 0.1621], ["Cl", "1b", 0, 0, 0.5]], "relaxed_in": "r²SCAN", "starting_structure": "a measured one from the Crystallography Open Database"}, "ground_state": {"method": "r²SCAN", "program": "our DFT code", "energy_above_hull_meV_per_atom": 0, "magnetic_order_without_4f_moments": "none"}, "notes_on_the_results": {"notes": ["The Born charges, as means over directions and each element's atoms, are 4.23 for Nd, 4.28 for Bi, −2.73 for O and −1.86 for Cl. A line's dipole needn't follow from the mean Born charges, since their principal values run from 2.62 to 5.11 for Bi and from −3.87 to −2.15 for O.", "The remaining notes are on the crystal's structure and ground state.", "The ground state's band edges weren't searched for again with spin–orbit coupling, so its gap with that may be too wide."]}, "run_times": {"this_property": ["Our DFT code, r²SCAN DFPT Γ-point phonons, permittivity and Born charges with their ground state (8 atoms, 100 k-points, 400-point k-mesh for the field's response in a reduced basis, 1,176-point k-mesh for the sum of the electric susceptibility): 1.9 min on 16 vCPUs (AMD EPYC)."]}}